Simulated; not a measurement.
{"formula": "PbEuCu2F8", "space_group": "I422", "property": "relaxed structure and formation energy", "method": {"name": "r²SCAN", "program": "dft", "known_error": "On oxides and halides in our tests, it missed measured formation enthalpies by 0.07 eV per atom and volumes by 1% on average. Its competing phases and elements may have used any of our builds. Put on one zero, their energies agreed within 0.13 meV per atom in nine of ten, but about one magnetic run in fifty ended in another state."}, "notes": ["A learned potential took the relaxation's first steps, and DFT finished it. No distortion of lower symmetry was looked for, except any that an order of spins or orbitals brings, so the crystal may be unstable against one.", "The values with spin–orbit coupling rest on a further run, with no atom moved and the spins started along c. All the others leave it out. In our tests on four compounds of Pb, formation energies lay 0.12 eV per atom below measured enthalpies on average without the coupling, and 0.03 below with it.", "The hull is built from a list of measured and predicted phases of these elements, in the same method. Most of those were relaxed by a learned potential and then loosely by DFT, which in a few left the potential's cell as it was.", "In our tests the cohesive energies of 22 transition metals missed by 0.4 eV per atom on average, and a compound carries its elements' errors in proportion.", "Without spin–orbit coupling, which lowers free atoms of Tl, Pb, Bi and Po, the cohesive energy is too high.", "The states at the Fermi level are averaged over about 0.1 eV.", "Through its 8 F, Pb shares edges with 4 Eu, and corners with 8 Cu. Through its 8 F, Eu shares edges with 4 Pb, and corners with 8 Cu. Through its 4 F, Cu shares corners with 4 Pb and 4 Eu.", "Our list of phases has no other structure of this formula, so none was compared.", "r²SCAN can make the volume of a compound of divalent Eu 5% too small. It also binds trivalent Eu too weakly, by about 0.6 eV for each Eu atom beyond its usual error, in our test against measurement.", "r²SCAN can give a metal moments that are too large, or that the real one lacks, and can choose the wrong order."], "caution": "Some of these results are doubtful; see the notes after them.", "values": {"formation_energy_eV_per_atom": -2.667, "energy_above_hull_meV_per_atom": 11, "cohesive_energy_eV_per_atom": 4.32, "band_gap_eV": 0.0, "states_at_fermi_level_per_eV_per_atom": 0.64, "unenhanced_sommerfeld_coefficient_mJ_per_K2_per_mol_of_atoms": 1.52, "density_g_per_cm3": 6.23, "volume_Å3_per_atom": 14.18, "magnetic_order": "ferrimagnetic", "kind_of_order_is_decided_in_this_method": true, "net_moment_μB_per_formula_unit": 5.0, "formation_energy_with_spin_orbit_eV_per_atom": -2.638, "band_gap_with_spin_orbit_eV": 0.0, "states_at_fermi_level_with_spin_orbit_per_eV_per_atom": 0.66, "dimensions_of_bonding": 3, "is_polar": false, "nearest_neighbours_Å": {"Cu–F": 1.94, "Eu–F": 2.4, "Pb–F": 2.53}, "neighbours": {"Pb": "8 F at 2.53 Å", "Eu": "8 F at 2.40 Å [EuF₈ square antiprism]", "Cu": "4 F at 1.94 Å [CuF₄ square]", "F": "1 Cu at 1.94 Å, 1 Eu at 2.40 Å and 1 Pb at 2.53 Å"}, "shortest_distances_of_other_pairs_Å": {"Pb–Cu": 3.88, "Eu–Cu": 3.88}, "lowest_mixture_of_other_formulas": [{"formula": "Pb2CuF6", "space_group": "P2_1/c", "share_of_atoms": 0.375, "formation_energy_eV_per_atom": -2.333, "structure_is_from": "our own calculations"}, {"formula": "CuF2", "space_group": "P2_1/c", "share_of_atoms": 0.312, "formation_energy_eV_per_atom": -1.833, "structure_is_from": "the Materials Project"}, {"formula": "Eu2F5", "space_group": "C2/c", "share_of_atoms": 0.292, "formation_energy_eV_per_atom": -4.216, "structure_is_from": "our own calculations"}, {"formula": "Cu", "share_of_atoms": 0.021}], "energy_above_that_mixture_meV_per_atom": 11}, "structure": {"cell": {"a": 5.66, "c": 10.627}, "sites": [["Pb", "2a", 0, 0, 0], ["Eu", "2b", 0, 0, 0.5], ["Cu", "4d", 0, 0.5, 0.25], ["F", "16k", 0.1643, 0.3152, 0.6234]], "relaxed_in": "r²SCAN", "before_relaxation": {"source": "a guess, made by putting other elements into another crystal's structure, and relaxing or resizing it with learned potentials", "space_group": "I422", "cell": {"a": 5.658, "c": 10.609}, "sites": [["Pb", "2a", 0, 0, 0], ["Eu", "2b", 0, 0, 0.5], ["Cu", "4d", 0, 0.5, 0.25], ["F", "16k", 0.1647, 0.316, 0.6231]]}}, "notes_on_the_results": {"notes": ["The formation energy is relative to fcc Pb, distorted bcc Eu (antiferromagnetic in r²SCAN), fcc Cu and F₂ molecules.", "The relaxed crystal is itself among the listed phases, one built by analogy with a form of NaEuCu₂F₈.", "Its Eu has a moment of about 6 μB, which marks it as trivalent, or nearly so. The real trivalent ion has no moment in its ground state, since its orbital moment, which is left out here, cancels its spin. r²SCAN also puts its one empty majority-spin 4f level at or just above the Fermi level, which closes any real gap or makes it far too narrow.", "Its Fermi level lies about 0.1 eV above a gap of about 0.3 eV, with 1 electron between them for every 12 atoms. r²SCAN puts europium's filled 4f states too high, which often closes a gap, and then makes its magnetic order unreliable. In that functional the crystal's electrons nearly fill whole bands, so the real one may well be a semiconductor."]}, "run_times": {"relaxation_and_ground_state": ["The learned potential PET-OMat, first guess at the structure, which DFT may not use (12 atoms): 11 s on 4 vCPUs (Intel Xeon).", "r²SCAN single point, 13 runs (12 atoms, spin-polarised): from 18 s to 35 s (both of those: 75 k-points, light settings) on 4 vCPUs (Intel Xeon), summing to 5.2 min.", "r²SCAN single point, 6 runs (24 atoms, 64 k-points, spin-polarised, light settings): 16 to 39 s each on 16 vCPUs (Intel Xeon), summing to 2.4 min.", "r²SCAN relaxation, 4 runs (spin-polarised): from 27 s (12 atoms, 245 k-points, 6 steps) to 4.4 min (24 atoms, 300 k-points, 5 steps) on 16 vCPUs (Intel Xeon), summing to 6.3 min.", "r²SCAN single point with band energies, 2 runs (12 atoms, 600 k-points, spin-polarised): 23 s (bands at 10 k-points) and 35 s (bands at 114 k-points) on 16 vCPUs (Intel Xeon).", "r²SCAN single point with density of states (12 atoms, 5×5×5 k-mesh, 10×10×10 k-mesh for the density of states, spin-polarised): 29 s on 16 vCPUs (Intel Xeon).", "r²SCAN+SOC single point with density of states (12 atoms, 5×5×5 k-mesh, 10×10×10 k-mesh for the density of states): 53 s on 16 vCPUs (Intel Xeon).", "Together these used 3.3 vCPU-hours."]}}